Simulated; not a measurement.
{"formula": "MnNi6Zn2", "space_group": "Fmmm", "property": "electric field gradients and quadrupole couplings", "method": {"name": "r²SCAN", "program": "our DFT code", "known_error": "In our tests on 74 crystals, none a known magnet or with a U, 83 quadrupole couplings lay typically 10% from the measured ones, but small ones can be far off, and in four salts with nearly degenerate d orbitals Fe's Mössbauer splittings were mostly 1.6 to 3 times too large."}, "notes": ["The gradients are for atoms at rest. Vzz is the tensor's principal value of largest size. A coupling is the size of eQVzz/h, for the isotope's tabulated quadrupole moment Q (Stone, IAEA, INDC(NDS)-0833, 2021). A site's number counts its element's sites in the structure's order.", "The gradients are those of the magnetic state, whose order, uneven filling of the orbitals or slight distortion can give a site a gradient or an asymmetry that the structure's symmetry forbids. Where it makes a site's atoms differ, the largest is given. An NQR line leaves out the hyperfine field of that order, which would split it.", "The remaining notes are on the crystal's structure and ground state.", "r²SCAN can give a metal moments that are too large, or that the real one lacks, and can choose the wrong order."], "caution": "Some of these results are doubtful; see the notes after them.", "values": {"sites": {"Mn": {"Vzz_1e21_V_per_m2": -2.16, "asymmetry": 0.14, "Vzz_axis": "along b", "isotope": "55Mn", "quadrupole_coupling_size_MHz": 17.2, "highest_NQR_line_MHz": 5.14}, "Ni1": {"Vzz_1e21_V_per_m2": 1.49, "asymmetry": 0.12, "isotope": "61Ni", "quadrupole_coupling_size_MHz": 5.83, "highest_NQR_line_MHz": 2.92}, "Ni2": {"Vzz_1e21_V_per_m2": 1.04, "asymmetry": 0.59, "isotope": "61Ni", "quadrupole_coupling_size_MHz": 4.09, "highest_NQR_line_MHz": 2.16}, "Zn": {"Vzz_1e21_V_per_m2": -1.27, "asymmetry": 0.04, "isotope": "67Zn", "quadrupole_coupling_size_MHz": 3.75, "highest_NQR_line_MHz": 1.13}}}, "structure": {"cell": {"a": 3.633, "b": 10.298, "c": 10.9}, "sites": [["Mn", "4a", 0, 0, 0], ["Ni", "8h", 0, 0.3306, 0], ["Ni", "16m", 0, 0.1713, 0.1654], ["Zn", "8i", 0, 0, 0.3319]], "relaxed_in": "r²SCAN", "starting_structure": "a calculated one from the Alexandria database"}, "ground_state": {"method": "r²SCAN", "program": "our DFT code", "energy_above_hull_meV_per_atom": 71, "magnetic_order": "ferromagnetic"}, "notes_on_the_results": {"notes": ["By Löwdin's projections, Mn's d orbitals hold 5.73 electrons, and dxy + dx²−y² − (dxz + dyz)/2 − dz² is −0.03, with z along the axis of Vzz. These counts move charge from anions to cations, so they compare only between sites with like neighbours, and to about 0.03 electron. A positive imbalance makes Vzz more positive, but uneven p orbitals, which aren't counted, often outweigh it.", "The gradient at Ni1 and Ni2 is less sure than the known error says. In our repeats of gradients over 0.3 × 10²¹ V/m² that passed our other checks, our DFT code's and VASP's sizes differed by over a quarter at 17 of 48 sites of Ni and 12 of 44 of Ir, against 4% of all others.", "At Ni1, Ni2 and Zn, a coarser mesh of k-points may change the gradient by up to a quarter, or by 0.04 × 10²¹ V/m² where it is small."]}, "run_times": {"this_property": ["Our DFT code, r²SCAN single point with electric field gradients, 2 runs (9 atoms, spin-polarised): 53 s (2,187 k-points) and 95 s (3,993 k-points) on 16 vCPUs (AMD EPYC).", "Our DFT code, r²SCAN single point (9 atoms, 900 k-points, spin-polarised): 47 s on 16 vCPUs (AMD EPYC).", "Together these used 52 vCPU-minutes."]}}